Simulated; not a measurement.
{"film": "Pt", "face": "Pt(111)", "precursor": "Pt(CH3)2(cod)", "co_reactants": ["HCHO"], "abbreviations": {"cod": "1,5-cyclooctadiene, C8H12"}, "about": "A calculated cycle of thermal atomic layer deposition (ALD), in growth on one face of the film itself, so it says nothing of nucleation on another material. Its values are calculated, and use a measurement only where they say so. The precursor and the process may never have been tried, and volatility wasn't calculated. * marks an adsorbed species, (g) a gas and (s) a solid. Formulas show which atoms are joined, and no multiple bonds.", "caveat": "In rev-vdW-DF2's tests of this slab with Cl, CO and an adatom, a finer k-mesh than the energies' moved an energy of adsorption by up to 0.02 eV (1.5%), a wider cell (where the site was the same) by 0.03 eV (1.7%), and more held layers by 0.04 eV (2.7%), where the percentages are of those energies' mean size.", "series": ["Thermal ALD on Pt(111) with HCHO, in which the metal's precursor changes", "Thermal ALD on Pt(111) from Pt(CH3)2(cod), in which the co-reactant changes", "Thermal ALD from Pt(CH3)2(cod) and HCHO, in which the film or its face changes"], "conditions": "Pt(CH3)2(cod) at 10 Pa for 2 s, then HCHO at 100 Pa for 10 s, each followed by 5 s in vacuum.", "method": {"slab": "The slab was cut from the crystal at rev-vdW-DF2's lattice (a = 3.954 Å), and is 6.8 Å thick, with its lowest 50% of atoms held.", "dft": "Plane-wave PAW DFT in our DFT code. Each adsorbed fragment and each step was calculated alone on a slab about 11 to 14 Å wide. Learned potentials proposed poses and paths, and rev-vdW-DF2 gave the structures and the adsorbates' harmonic vibrations. r²SCAN+rVV10, optB88-vdW and RPBE are single points on those. optB88-vdW is close kin to rev-vdW-DF2, so their agreement shows little. RPBE has no dispersion, and can leave a molecule unbound on those structures, which acts as a false barrier to its landing, so its kinetics means little for bulky precursors.", "network": "The steps were listed by rule: the loss of each ligand, the scissions of small fragments, chosen transfers of H and of ligands, and the ways to volatile products. A step outside that list may be faster. A metal complex or silane that any of our cycles doses is taken only in the pose in which it lands, even where a step makes it on the face. Some have a form that is lower by 0.2 to about 2 eV, so such a step can be far too slow. A larger ligand breaks down only by the one or two routes that a rough search with the learned potential PET-MAD found easiest, and takes H in one order. That choice matters: for one Ru precursor, adding other cycles' carbon fragments cut the growth 7 to 600 times, and the precursor's own deposition thousands of times.", "rates": "Harmonic transition-state theory, on the adsorbates' own modes less a saddle's lowest, with those under 50 cm⁻¹ raised to that, and ideal gases with their full entropy. There's no tunnelling, and equivalent paths count once. Diffusion and a molecule's landing in its adsorbed state are assumed to have no barrier. An atom joins or leaves a solid, with no barrier, as a bare adatom. On a flat face a lone one usually lies well above the solid, so the last ligand may leave more easily at a real step or island. A metal atom can also do so with one of the face's O, as at a kink, and in a further run with one halogen. Either can give etching, which may or may not be real. Where DFT's layers of a compound film's own elements, or of Al or Zn, gather into islands, atoms also pass straight between those and the solids, which can speed etching as well as growth, though a step's values are a lone adatom's. Other atoms first have to leave theirs.", "simulation": "Our own mean-field rate equations, with 15 sites a nm² and nothing fitted to measurements, ran from the clean face for up to 100 cycles. Residues can go on building up for thousands, so even a growth that isn't marked as still changing may later fall, or stop. By-products never return, one with a metal, Si or B but no C or H leaves no faster than its vapour pressure in that functional allows (where it isn't also a reactant, and the calculated solids and 100 Pa of O2 can make it up; RPBE's is often many powers of ten above the others', and can give false etching), and the face keeps its structure. In a cycle, residues stay on top and block the face, and a solid that their chemical potentials favour is only noted. The precursor was also run by itself, on the steps that all its cycles on this face share, and once more with its metal's carbides, nitrides, oxides and phosphides free to grow and one atomic layer of the film within reach. Any carbon of its own can also become graphite, with no barrier, in a third such run, and in no other. In those three its own O, and its N except on a nitride, are crowded as its other fragments are. No other solid has a surface of its own, so the model can miss the growth of an oxide that ends a real window. The cycles ended sooner only where they repeated exactly, or were very slow to integrate. Any others are marked as still changing if their deposit varied by over 5% plus 0.005 atoms a nm² in the last 30, unless they swing. A swing's mean can depend on the time steps. Bare foreign adatoms that are under 1e-20 a site name no solid, unless the face also holds islands of them, or bare carbon chains.", "crowding": "A fragment's binding weakens as in DFT's layers of it, or of one with the same two or more atoms other than H, and steeply beyond the densest, which a small cell can make too sharp for a large ligand. Any other, and NH3, is raised by the layer's spreading pressure times its van der Waals footprint, and if it's volatile by at most its binding. Any attraction in DFT's layers is left out, unless single atoms gather into islands. A gas with a calculated vapour pressure counts as volatile above 1e-4 Pa, a sharp switch that can itself start or stop the growth. Only this cycle's own layers lend their curves, so another cycle on this face may crowd the same fragment differently. A molecule that may lie on top of the layer takes almost no room, so one that evaporates slowly can pile up past a layer. A metal complex's saddle is raised as its reactants are, and any other by the mean of its two sides. There are no hydrogen bonds between unlike species, so NH3 and H2O are hindered too much. In 5678 of our rev-vdW-DF2 calculations of a fragment or a saddle in a layer of another, made after this rule was chosen, the mean rise was 0.52 eV, and 0.80 eV by this rule, whose mean error was 0.50 eV (77% of the rises' mean size). 40% of those layers were of O, CO, Cl or F, and 75% on pure metals. A full layer can jam, since a step's products need their whole size in it, which can give a false lack of growth. Growth can be very sensitive to those sizes: making one residue 7% smaller cut one cycle's a hundredfold, and giving fragments that differ only in H their own sizes, in place of one, moved some onsets by over 200 K, in several functionals alike. The model also assumes that H crowds only H, that bare metal atoms crowd only each other, that a co-reactant's own O, N, halogen, Si, B, Al or Zn species crowd only each other (but for O beside a halide or oxide precursor), and that all the rest crowd each other. In DFT's layers those groups do crowd each other. The assumption stands in for a real layer's defects and for reactions on top of it, so the groups' amounts can add up to more than a real face holds. One further run has a single group. Where a layer was calculated in two cells, and its lone fragment binds more strongly in the wider one than in the narrower, that gain is left out, as is any smaller repulsion."}, "checks_against_measurements": ["This model missed our pass mark against published processes (70% of each outcome right, and temperatures within 50 K, better than guessing their median and 75% in order). So did an earlier version, whose cases guided its changes. It ran at its own doses, on flat faces, and is fitted to no case, but wasn't built blind to any. Growth counted, self-limited or not, at any temperature that the paper tried, unless one foreign solid stayed favoured. The figures are rev-vdW-DF2's. Its new cases are too few for a pass. Of 6 processes that grew the metal, it grew it in 3, but all of those are just old cases with one more dose. In 6 that grew an oxide or a nitride, it grew no metal, but nothing else either. For 7 precursors, its temperatures of decomposition were a mean 219 K from the published ones (42% of the absolute temperature; +162 K with its sign), or 120 K (23%; +40 K) if their carbon can become graphite, against 85 K for guessing their median. Many of the published ones are only upper bounds, and one is disputed. On the old cases, which are no test of the changes, it grew the metal in 19 of the 24 that did (RPBE in 4, and rev-vdW-DF2 in 2 if every adsorbate crowds every other), and wrongly in 3 of the 11 that didn't. It was off by 78 K (16%; +58 K) in 18 lowest reported temperatures of growth, against 47 K for guessing, and by 267 K (50%; +255 K) in 8 of decomposition, or 126 K (24%; +37 K) with graphite, against 86 K. Temperatures outside 50 to 650 °C count as those ends, and without graphite 9 of the 15 precursors didn't decompose below 650 °C. Most of the processes that grew the metal burn the ligands of Ru, Rh or Ir, and none confirms the model's growth from a chloride, or of a silicide or an aluminide.", "The model also missed our pass mark on published processes for Co, Cu, Ni, Pt, W and four nitrides, with no silicide or aluminide among them. They were listed beforehand, but the model was then changed after runs on closely related cycles, and a few weren't calculated. In rev-vdW-DF2 it grew the metal in 13 of 15 that did (7 if every adsorbate crowds every other, and 4 in RPBE), though two of those were only a Cu precursor's own decomposition. The count stayed at 13 until more of nitrogen's steps were added, which made it 14, but that came after these results had been seen, so the gain is no test. It grew the metal in just 2 of 12 more that had been set aside as poorer tests. It grew a conducting nitride in 2 of 10 that did, and only from 450 °C. Of 28 that gave an oxide, another nitride or nothing, it wrongly grew the conductor in 11 (4 with that crowding), and nothing in 14. With O₂ or O₃ as the only co-reactant, all 12 processes of Co, Cu, Ni and W really gave oxides, but it gave the metal in 7. It was off by a mean 122 K (23% of the absolute temperature; +89 K with its sign) in 11 lowest reported temperatures of growth, most of all on the nitrides, against 79 K for guessing their median. In 11 temperatures of decomposition, many only bounds and none on Cu or Ni, it was off by 264 K (51%; +264 K), or 135 K (26%; +84 K) with graphite, against 66 K. Those figures count as 650 °C the 2 that didn't grow below that, and the 7 that didn't decompose (1 with graphite).", "Against the tabulated enthalpies of 26 whole reactions of 12 precursors (halides, carbonyls and RuO₄), for each molecule of precursor, the mean absolute error was 1.57 eV (47% of the mean size) in rev-vdW-DF2, 1.59 (47%) in r²SCAN+rVV10, 1.94 (57%) in optB88-vdW and 1.76 (52%) in RPBE. Every one was too far uphill in every method, so the methods' spread doesn't show this error. VASP repeated three of them in all but RPBE, and was a further 0.05 to 0.36 eV uphill (2% to 13% of the error). In rev-vdW-DF2, 93 differences between them of over 0.3 eV (5.1 on average) were 15% off, and 95% had the right sign. So rev-vdW-DF2 missed our pass mark (0.5 eV and 15%). For 3 that burn two precursors' ligands, the mean absolute error was 5.53 eV (8.9% of the mean size) in rev-vdW-DF2, 4.46 (7.1%) in r²SCAN+rVV10, 5.67 (9.1%) in optB88-vdW and 4.88 (7.8%) in RPBE. So rev-vdW-DF2 missed our pass mark (the same).", "Against 15 barriers of small molecules on Ru, Rh, Ir and NiAl, derived from measurements (three are those of functionals that match molecular beams, one of them RPBE), the mean absolute error was 0.41 eV (46% of the mean size) in rev-vdW-DF2, 0.50 (55%) in r²SCAN+rVV10, 0.35 (39%) in optB88-vdW and 0.16 (18%) in RPBE. On average rev-vdW-DF2 put the 7 from the gas 0.56 eV (77%) too low, the 5 splittings on the surface 0.29 eV (31%) too low and the 3 recombinations 0.28 eV (22%) too high. In rev-vdW-DF2, 29 differences between them of over 0.2 eV (0.87 on average) were 58% off, and 86% had the right sign. So rev-vdW-DF2 missed our pass mark (0.2 eV and 25%, with differences under 50% off and 85% right in sign). RPBE met it. Trends between faces are barely tested. No measured case had a halogen, a precursor or a large ligand, or was on Mo or a silicide.", "Against 9 binding energies of H, O and small molecules on Ru, Rh and Ir, derived from measurements, the mean absolute error was 0.33 eV (29% of the mean size) in rev-vdW-DF2, 0.49 (43%) in r²SCAN+rVV10, 0.33 (29%) in optB88-vdW and 0.29 (25%) in RPBE. In rev-vdW-DF2, all of them were too strong. RPBE's error is mostly that of NH₃ and two alkanes, which it binds too weakly or not at all. In rev-vdW-DF2, 7 differences between them of over 0.2 eV (0.61 on average) were 25% off, and 100% had the right sign. So rev-vdW-DF2 missed our pass mark (0.2 eV and 25%, with differences under 50% off and 85% right in sign). Trends between faces are barely tested. No measured case had a halogen, a precursor or a large ligand, or was on Mo or a compound."], "this_network": {"fragments": 76, "steps": {"with a saddle": 102, "with no saddle on their lowest proposed path": 5, "with an estimated top": 1, "left out for want of a value": 1}, "layers": 11, "left_out": ["CH3OH* → CH3* + OH*"]}, "how_steps_are_given": "Each functional's list is the reaction energy and the barrier (electronic, in eV), and log10 of the rate constant per second at 200, 300 and 400 °C. All are for the bare face, and count from reactants that lie apart, so crowding changes them. A rate is the constant times each reactant's coverage, and a landing's is for one site at its dose's pressure. The bonds and the prefactor are rev-vdW-DF2's, and the prefactor goes with the electronic barrier at 300 °C. The lists of fastest steps rank only scissions, chosen transfers and desorption, and not additions or most other reverse steps, which may be faster.", "cycle": {"simulation": "rev-vdW-DF2's at 575 °C", "outcome": "self-limited growth, with solid C favoured", "its last cycle's balance for each Pt atom, to two figures, without traces but with side reactions, which an endless supply of gas can make huge": "Pt(CH3)2(cod)(g) + 240000 HCHO(g) → Pt(s) + 0.25 cod(g) + 4 C2H2(g) + 240000 CO(g) + 240000 H2(g)", "route": "One closed route along that cycle's net flows, for one unit of Pt. Others run beside it, so its net reaction needn't be the balance.", "net": {"reaction": "Pt(CH3)2(cod)(g) + 2 HCHO(g) → Pt(s) + 5 C2H2(g) + 2 CO(g) + 6 H2(g)", "electronic energy, and free energy at 200, 300 and 400 °C with each gas at 1 bar, in eV": {"rev-vdW-DF2": [13.43, 4.88, 3.43, 1.96], "r²SCAN+rVV10": [14.43, 5.88, 4.43, 2.96], "optB88-vdW": [13.02, 4.47, 3.02, 1.55], "RPBE": [12.13, 3.58, 2.13, 0.66]}, "agreement": "The functionals agree on the sign at 300 °C, where they differ by up to 2.30 eV, or 71% of its mean size.", "by_other_methods": {"about": "Enthalpy at 298 K, partly from measurement. The gases and the solid's free atoms are in each method, in Gaussians, with rev-vdW-DF2's vibrations. The atoms condense by their elements' measured enthalpies of sublimation (CRC Handbook, 2000), and a compound forms from its elements in rev-vdW-DF2. It has no spin–orbit coupling, whose lowering of a heavy atom would put deposition further downhill. No rate or simulation uses it. Against the tabulated enthalpies of 12 reductions of gaseous halides and oxides by H₂, the mean absolute error was 0.46 eV (20% of the mean size) in ωB97M-V, 0.55 (23%) in ωB97M(2) and 0.35 (15%) in CCSD(T). So ωB97M-V missed our pass mark (0.5 eV and 15%). On the 26 reactions by which the slabs' methods were checked, the mean absolute error was 0.72 eV (21% of the mean size) in ωB97M-V, 0.85 (25%) in ωB97M(2) and 0.32 (9.4%) in CCSD(T). On the 3 that burn ligands, the mean absolute error was 1.68 eV (2.7% of the mean size) in ωB97M-V, 1.68 (2.7%) in ωB97M(2) and 0.32 (2.1%) in CCSD(T) (on the 1 that gave a value). No scored case had Rh or Ir.", "enthalpy_at_25_°C_eV": {"CCSD(T)": 10.55, "ωB97M-V": 10.73, "ωB97M(2)": 11.05}}}, "doses": [{"dose": "Pt(CH3)2(cod)", "sum": "Pt(CH3)2(cod)(g) → Pt(s) + 2 CCHCHCHC* + 6 H2(g)", "steps": [{"step": "Pt(CH3)2(cod)(g) → Pt(CH3)2(cod)*", "rev-vdW-DF2": [-2.1, 0.0, 3.6, 3.6, 3.6], "r²SCAN+rVV10": [-2.68, 0.0, 3.6, 3.6, 3.6], "optB88-vdW": [-2.19, 0.0, 3.6, 3.6, 3.6], "RPBE": [0.37, 0.37, -6.4, -5.6, -5.0]}, {"step": "Pt(CH3)2(cod)* → Pt(CH3)(cod)* + CH3*, with no saddle by assumption", "note": "Many starts of Pt(CH3)2(cod)* fell apart as they relaxed on the learned potential PET-MAD, so the simulation lets it split and rejoin with no saddle, beside any path that has one. DFT didn't test that.", "reaction_energy_eV": {"rev-vdW-DF2": -0.61, "r²SCAN+rVV10": -0.64, "optB88-vdW": -0.59, "RPBE": -0.8}}, {"step": "Pt(CH3)(cod)* → Pt(cod)* + CH3*", "rev-vdW-DF2": [-0.84, 0.45, 9.0, 9.8, 10.3], "r²SCAN+rVV10": [-0.84, 0.5, 8.4, 9.3, 9.9], "optB88-vdW": [-0.84, 0.5, 8.4, 9.3, 9.9], "RPBE": [-1.31, 0.34, 10.1, 10.7, 11.1], "bonds_at_the_saddle": "Pt–C 2.28 Å", "log10_prefactor": 13.7}, {"step": "Pt(cod)* → Pt(cyclo[CH2CH2CHCHCH2CHCHCH])* + H*", "rev-vdW-DF2": [0.28, 1.15, 2.6, 4.4, 5.7], "r²SCAN+rVV10": [0.07, 1.18, 2.3, 4.1, 5.5], "optB88-vdW": [0.41, 1.16, 2.5, 4.3, 5.6], "RPBE": [0.87, 1.4, -0.1, 2.2, 3.8], "bonds_at_the_saddle": "C–H 1.60 Å", "log10_prefactor": 14.6}, {"step": "Pt(cyclo[CH2CH2CHCHCH2CHCHCH])* → Pt* + cyclo[CH2CH2CHCHCH2CHCHCH]*", "note": "Its top is the highest of several saddles.", "rev-vdW-DF2": [0.52, 1.34, -1.3, 1.2, 2.9], "r²SCAN+rVV10": [0.38, 1.27, -0.6, 1.7, 3.4], "optB88-vdW": [0.56, 1.37, -1.6, 0.9, 2.7], "RPBE": [0.91, 1.77, -5.9, -2.6, -0.3], "bonds_at_the_saddle": "Pt–C 2.69 Å", "log10_prefactor": 12.9}, {"step": "cyclo[CH2CH2CHCHCH2CHCHCH]* → cyclo[CCHCH2CH2CHCHCH2CH]* + H*", "rev-vdW-DF2": [0.06, 0.66, 7.5, 8.5, 9.2], "r²SCAN+rVV10": [-0.06, 0.6, 8.1, 9.0, 9.7], "optB88-vdW": [0.18, 0.77, 6.2, 7.5, 8.4], "RPBE": [0.16, 0.76, 6.4, 7.6, 8.5], "bonds_at_the_saddle": "C–H 1.58 Å", "log10_prefactor": 14.3}, {"step": "cyclo[CCHCH2CH2CHCHCH2CH]* → cyclo[CCH2CH2CHCCHCH2CH]* + H*", "rev-vdW-DF2": [-0.28, 0.48, 9.1, 9.7, 10.2], "r²SCAN+rVV10": [-0.33, 0.47, 9.2, 9.8, 10.2], "optB88-vdW": [-0.15, 0.62, 7.6, 8.5, 9.1], "RPBE": [-0.09, 0.68, 7.0, 8.0, 8.7], "bonds_at_the_saddle": "C–H 1.50 Å", "log10_prefactor": 13.9}, {"step": "cyclo[CCH2CH2CHCCHCH2CH]* → cyclo[CCHCH2CHCCHCH2CH]* + H*", "rev-vdW-DF2": [-0.07, 0.78, 6.0, 7.3, 8.2], "r²SCAN+rVV10": [-0.17, 0.75, 6.4, 7.6, 8.4], "optB88-vdW": [0.05, 0.9, 4.7, 6.2, 7.3], "RPBE": [0.09, 0.93, 4.4, 5.9, 7.0], "bonds_at_the_saddle": "C–H 1.58 Å", "log10_prefactor": 14.1}, {"step": "cyclo[CCHCH2CHCCHCH2CH]* → cyclo[CCCH2CHCCHCH2CH]* + H*", "rev-vdW-DF2": [0.21, 1.02, 3.6, 5.4, 6.6], "r²SCAN+rVV10": [0.05, 0.94, 4.4, 6.0, 7.1], "optB88-vdW": [0.33, 1.13, 2.4, 4.4, 5.7], "RPBE": [0.33, 1.14, 2.4, 4.3, 5.7], "bonds_at_the_saddle": "C–H 1.51 Å", "log10_prefactor": 14.3}, {"step": "cyclo[CCCH2CHCCHCH2CH]* → cyclo[CCCHCH2CHCCHCH]* + H*", "rev-vdW-DF2": [0.11, 1.05, 3.8, 5.5, 6.7], "r²SCAN+rVV10": [0.0, 1.1, 3.3, 5.0, 6.3], "optB88-vdW": [0.21, 1.07, 3.5, 5.3, 6.5], "RPBE": [0.23, 1.1, 3.2, 5.0, 6.3], "bonds_at_the_saddle": "C–H 1.35 Å", "log10_prefactor": 14.7}, {"step": "cyclo[CCCHCH2CHCCHCH]* → CCHCH2CHCCHCHC*", "rev-vdW-DF2": [-0.67, 1.03, 2.8, 4.7, 6.0], "r²SCAN+rVV10": [-0.81, 1.03, 2.8, 4.7, 6.0], "optB88-vdW": [-0.71, 0.99, 3.2, 5.0, 6.3], "RPBE": [-0.81, 0.97, 3.5, 5.2, 6.5], "bonds_at_the_saddle": "C–C 1.98 Å", "log10_prefactor": 13.7}, {"step": "CCHCH2CHCCHCHC* → CCHCHCHCCHCHC* + H*", "rev-vdW-DF2": [0.18, 1.07, 3.5, 5.3, 6.5], "r²SCAN+rVV10": [0.1, 1.13, 2.9, 4.7, 6.0], "optB88-vdW": [0.25, 1.11, 3.1, 4.9, 6.2], "RPBE": [0.31, 1.17, 2.5, 4.4, 5.7], "bonds_at_the_saddle": "C–H 1.52 Å", "log10_prefactor": 14.7}, {"step": "CCHCHCHCCHCHC* → CHCHCCHCHC* + CHC*", "rev-vdW-DF2": [0.69, 1.34, 0.1, 2.5, 4.1], "r²SCAN+rVV10": [0.62, 1.41, -0.6, 1.9, 3.6], "optB88-vdW": [0.64, 1.21, 1.4, 3.6, 5.1], "RPBE": [0.55, 1.17, 1.9, 4.0, 5.4], "bonds_at_the_saddle": "C–C 2.41 Å", "log10_prefactor": 14.2}, {"step": "CHCHCCHCHC* → CHCCHCHC* + CH*", "rev-vdW-DF2": [-0.25, 1.01, 2.7, 4.5, 5.8], "r²SCAN+rVV10": [-0.39, 0.95, 3.3, 5.0, 6.2], "optB88-vdW": [-0.11, 1.14, 1.3, 3.3, 4.7], "RPBE": [-0.15, 1.12, 1.5, 3.5, 4.9], "bonds_at_the_saddle": "C–C 1.96 Å", "log10_prefactor": 13.3}, {"step": "CHCCHCHC* → CCHCHC* + CH*", "rev-vdW-DF2": [-0.34, 1.32, -0.6, 1.8, 3.5], "r²SCAN+rVV10": [-0.67, 1.27, -0.1, 2.2, 3.8], "optB88-vdW": [-0.18, 1.39, -1.3, 1.2, 3.0], "RPBE": [-0.12, 1.38, -1.2, 1.3, 3.1], "bonds_at_the_saddle": "C–C 1.92 Å", "log10_prefactor": 13.4}, {"step": "CH3* → CH2* + H*", "times": "2", "rev-vdW-DF2": [0.09, 0.7, 5.6, 6.7, 7.5], "r²SCAN+rVV10": [-0.02, 0.63, 6.4, 7.3, 8.0], "optB88-vdW": [0.22, 0.83, 4.2, 5.6, 6.5], "RPBE": [0.28, 0.88, 3.7, 5.2, 6.2], "bonds_at_the_saddle": "C–H 1.54 Å", "log10_prefactor": 12.9}, {"step": "CH2* → CH* + H*", "times": "2", "rev-vdW-DF2": [-0.62, 0.18, 12.1, 12.3, 12.4], "r²SCAN+rVV10": [-0.77, 0.08, 13.0, 13.1, 13.1], "optB88-vdW": [-0.5, 0.28, 11.0, 11.3, 11.6], "RPBE": [-0.52, 0.27, 11.2, 11.5, 11.7], "bonds_at_the_saddle": "C–H 1.35 Å", "log10_prefactor": 13.9}, {"step": "CH* → C* + H*", "times": "4", "rev-vdW-DF2": [0.46, 1.2, 1.6, 3.6, 5.1], "r²SCAN+rVV10": [0.29, 1.1, 2.6, 4.5, 5.8], "optB88-vdW": [0.55, 1.3, 0.5, 2.8, 4.4], "RPBE": [0.61, 1.36, -0.1, 2.2, 3.9], "bonds_at_the_saddle": "C–H 1.54 Å", "log10_prefactor": 14.2}, {"step": "CHC* + H* → C2H2*", "rev-vdW-DF2": [-0.66, 0.64, 5.6, 6.9, 7.7], "r²SCAN+rVV10": [-0.5, 0.74, 4.6, 6.0, 7.0], "optB88-vdW": [-0.78, 0.61, 5.9, 7.1, 8.0], "RPBE": [-0.79, 0.6, 6.1, 7.2, 8.0], "bonds_at_the_saddle": "C–H 1.58 Å", "log10_prefactor": 12.5}, {"step": "C2H2* + C* → CHCHC*", "rev-vdW-DF2": [0.11, 1.41, -1.6, 1.0, 2.8], "r²SCAN+rVV10": [0.22, 1.59, -3.5, -0.6, 1.5], "optB88-vdW": [0.08, 1.36, -1.1, 1.4, 3.2], "RPBE": [0.05, 1.35, -0.9, 1.5, 3.3], "bonds_at_the_saddle": "C–C 2.11 Å", "log10_prefactor": 13.4}, {"step": "CHCHC* + C* → CCHCHC*", "rev-vdW-DF2": [-0.48, 1.35, -1.1, 1.4, 3.2], "r²SCAN+rVV10": [-0.31, 1.56, -3.3, -0.5, 1.5], "optB88-vdW": [-0.5, 1.33, -0.9, 1.5, 3.3], "RPBE": [-0.54, 1.31, -0.7, 1.7, 3.4], "bonds_at_the_saddle": "C–C 2.19 Å", "log10_prefactor": 13.3}, {"step": "CCHCHC* + H* → CHCHCHC*", "times": "2", "rev-vdW-DF2": [0.17, 0.63, 6.0, 7.2, 8.1], "r²SCAN+rVV10": [0.39, 0.68, 5.5, 6.8, 7.8], "optB88-vdW": [-0.06, 0.64, 5.9, 7.1, 8.0], "RPBE": [-0.11, 0.66, 5.7, 7.0, 7.9], "bonds_at_the_saddle": "C–H 1.51 Å", "log10_prefactor": 12.8}, {"step": "CHCHCHC* + C* → CCHCHCHC*", "times": "2", "rev-vdW-DF2": [-0.67, 0.97, 2.3, 4.1, 5.4], "r²SCAN+rVV10": [-0.42, 1.05, 1.5, 3.4, 4.8], "optB88-vdW": [-0.72, 1.02, 1.7, 3.6, 5.0], "RPBE": [-0.83, 1.04, 1.6, 3.5, 4.9], "bonds_at_the_saddle": "C–C 2.22 Å", "log10_prefactor": 12.6}, {"step": "2 H* → H2*, with no saddle by assumption", "times": "6", "note": "Many starts of H2* fell apart as they relaxed on the learned potential PET-MAD, so the simulation lets it split and rejoin with no saddle, beside any path that has one. DFT didn't test that.", "reaction_energy_eV": {"rev-vdW-DF2": 0.86, "r²SCAN+rVV10": 1.13, "optB88-vdW": 0.69, "RPBE": 0.65}}, {"step": "H2* → H2(g)", "times": "6", "rev-vdW-DF2": [0.06, 0.06, 11.6, 11.6, 11.5], "r²SCAN+rVV10": [0.08, 0.08, 11.4, 11.4, 11.3], "optB88-vdW": [0.07, 0.07, 11.5, 11.5, 11.4], "RPBE": [-0.04, 0.0, 12.7, 12.4, 12.3], "log10_prefactor": 12.1}, {"step": "Pt* → Pt(s)", "reaction_energy_eV": {"rev-vdW-DF2": -1.16, "r²SCAN+rVV10": -1.13, "optB88-vdW": -1.11, "RPBE": -1.03}}]}, {"dose": "HCHO", "sum": "2 CCHCHCHC* + 2 HCHO(g) → 5 C2H2(g) + 2 CO(g)", "steps": [{"step": "CCHCHCHC* → CHCHCHC* + C*", "times": "2", "rev-vdW-DF2": [0.67, 1.64, -4.7, -1.7, 0.4], "r²SCAN+rVV10": [0.42, 1.47, -2.9, -0.3, 1.6], "optB88-vdW": [0.72, 1.75, -5.9, -2.7, -0.4], "RPBE": [0.83, 1.87, -7.1, -3.7, -1.3], "bonds_at_the_saddle": "C–C 2.22 Å", "log10_prefactor": 12.7}, {"step": "CHCHCHC* → CCHCHC* + H*", "times": "2", "rev-vdW-DF2": [-0.17, 0.46, 9.1, 9.7, 10.2], "r²SCAN+rVV10": [-0.39, 0.29, 10.9, 11.2, 11.5], "optB88-vdW": [0.06, 0.71, 6.5, 7.6, 8.4], "RPBE": [0.11, 0.77, 5.8, 7.1, 7.9], "bonds_at_the_saddle": "C–H 1.51 Å", "log10_prefactor": 13.8}, {"step": "CCHCHC* → CHCHC* + C*", "times": "2", "rev-vdW-DF2": [0.48, 1.83, -5.7, -2.4, 0.0], "r²SCAN+rVV10": [0.31, 1.87, -6.2, -2.8, -0.3], "optB88-vdW": [0.5, 1.83, -5.7, -2.4, 0.0], "RPBE": [0.54, 1.85, -6.0, -2.6, -0.2], "bonds_at_the_saddle": "C–C 2.19 Å", "log10_prefactor": 13.7}, {"step": "CHCHC* → C2H2* + C*", "times": "2", "rev-vdW-DF2": [-0.11, 1.31, -0.1, 2.3, 3.9], "r²SCAN+rVV10": [-0.22, 1.37, -0.7, 1.8, 3.5], "optB88-vdW": [-0.08, 1.28, 0.2, 2.5, 4.1], "RPBE": [-0.05, 1.3, 0.0, 2.3, 4.0], "bonds_at_the_saddle": "C–C 2.11 Å", "log10_prefactor": 13.8}, {"step": "HCHO(g) → HCHO*", "times": "2", "rev-vdW-DF2": [-0.72, 0.0, 5.2, 5.1, 5.1], "r²SCAN+rVV10": [-1.04, 0.0, 5.2, 5.1, 5.1], "optB88-vdW": [-0.66, 0.0, 5.2, 5.1, 5.1], "RPBE": [0.12, 0.12, -1.4, -0.9, -0.6]}, {"step": "HCHO* → HCO* + H*", "times": "2", "rev-vdW-DF2": [-0.7, 0.16, 12.1, 12.2, 12.3], "r²SCAN+rVV10": [-0.68, 0.19, 11.8, 12.0, 12.1], "optB88-vdW": [-0.68, 0.2, 11.7, 11.9, 12.1], "RPBE": [-0.94, 0.12, 12.5, 12.6, 12.6], "bonds_at_the_saddle": "C–H 1.22 Å", "log10_prefactor": 13.7}, {"step": "HCO* → CO* + H*", "times": "2", "rev-vdW-DF2": [-1.01, 0.27, 10.5, 10.8, 11.0], "r²SCAN+rVV10": [-1.18, 0.26, 10.6, 10.9, 11.1], "optB88-vdW": [-0.87, 0.32, 9.9, 10.3, 10.6], "RPBE": [-0.85, 0.33, 9.9, 10.3, 10.6], "bonds_at_the_saddle": "C–H 1.26 Å", "log10_prefactor": 13.2}, {"step": "CO* → CO(g)", "times": "2", "rev-vdW-DF2": [1.92, 1.92, -3.7, -0.2, 2.2], "r²SCAN+rVV10": [2.15, 2.15, -6.1, -2.2, 0.5], "optB88-vdW": [1.82, 1.82, -2.6, 0.7, 2.9], "RPBE": [1.41, 1.41, 1.8, 4.3, 6.0], "log10_prefactor": 16.7}, {"step": "C* + H* → CH*", "times": "3", "rev-vdW-DF2": [-0.46, 0.75, 5.0, 6.4, 7.4], "r²SCAN+rVV10": [-0.29, 0.81, 4.3, 5.8, 6.9], "optB88-vdW": [-0.55, 0.75, 4.9, 6.4, 7.4], "RPBE": [-0.61, 0.75, 4.9, 6.4, 7.4], "bonds_at_the_saddle": "C–H 1.54 Å", "log10_prefactor": 13.0}, {"step": "CH* + C* → CHC*", "times": "3", "rev-vdW-DF2": [0.85, 1.52, -3.2, -0.4, 1.6], "r²SCAN+rVV10": [1.0, 1.57, -3.8, -0.9, 1.2], "optB88-vdW": [0.84, 1.59, -4.0, -1.1, 1.0], "RPBE": [0.84, 1.65, -4.6, -1.5, 0.6], "bonds_at_the_saddle": "C–C 1.52 Å", "log10_prefactor": 13.0}, {"step": "CHC* + H* → C2H2*", "times": "3", "values": "as above"}, {"step": "C2H2* → C2H2(g)", "times": "5", "rev-vdW-DF2": [2.7, 2.7, -10.9, -6.0, -2.6], "r²SCAN+rVV10": [3.07, 3.07, -14.9, -9.3, -5.4], "optB88-vdW": [2.54, 2.54, -9.2, -4.6, -1.4], "RPBE": [1.91, 1.91, -2.5, 0.9, 3.3], "log10_prefactor": 17.7}]}]}, "competing_reactions": {"fastest_steps_of_each_reactant_and_ligand": {"Pt(CH3)2(cod)*": [{"step": "Pt(CH3)2(cod)* → Pt(CH3)(cod)* + CH3*, with no saddle by assumption", "values": "as above"}, {"step": "Pt(CH3)2(cod)* → Pt(CH3)2* + cod*", "note": "Its lowest proposed path only rose, with no saddle, so the barrier is a lower bound for that path.", "rev-vdW-DF2": [-0.49, 0.33, 10.9, 11.5, 11.9], "r²SCAN+rVV10": [-0.6, 0.36, 10.5, 11.2, 11.7], "optB88-vdW": [-0.43, 0.24, 11.9, 12.3, 12.6], "RPBE": [-0.66, 0.02, 13.0, 13.1, 13.1], "log10_prefactor": 14.4}, {"step": "Pt(CH3)2(cod)* → Pt(cyclo[CH2CH2CHCHCH2CHCHCH])(CH3)2* + H*", "rev-vdW-DF2": [-0.47, 0.51, 9.6, 10.4, 11.0], "r²SCAN+rVV10": [-0.65, 0.5, 9.6, 10.4, 11.0], "optB88-vdW": [-0.33, 0.49, 9.8, 10.6, 11.1], "RPBE": [-0.28, 0.45, 10.2, 10.9, 11.4], "bonds_at_the_saddle": "C–H 2.58 Å", "log10_prefactor": 14.9}, {"step": "Pt(CH3)2(cod)* → Pt(CH3)2(cod)(g)", "rev-vdW-DF2": [2.1, 2.1, -3.2, 0.6, 3.3], "r²SCAN+rVV10": [2.68, 2.68, -9.4, -4.5, -1.1], "optB88-vdW": [2.19, 2.19, -4.1, -0.2, 2.6], "RPBE": [-0.37, 0.0, 13.0, 13.1, 13.1], "log10_prefactor": 19.1}], "HCHO*": [{"step": "HCHO* → HCO* + H*", "values": "as above"}, {"step": "HCHO* → HCHO(g)", "rev-vdW-DF2": [0.72, 0.72, 10.7, 11.8, 12.5], "r²SCAN+rVV10": [1.04, 1.04, 7.2, 8.9, 10.1], "optB88-vdW": [0.66, 0.66, 11.2, 12.2, 12.9], "RPBE": [-0.12, 0.0, 13.0, 13.1, 13.1], "log10_prefactor": 18.1}, {"step": "HCHO* → CH2* + O*", "rev-vdW-DF2": [0.19, 1.49, -2.0, 0.7, 2.6], "r²SCAN+rVV10": [0.08, 1.54, -2.5, 0.3, 2.2], "optB88-vdW": [0.22, 1.49, -2.0, 0.7, 2.6], "RPBE": [0.25, 1.53, -2.4, 0.4, 2.3], "bonds_at_the_saddle": "C–O 2.24 Å", "log10_prefactor": 13.8}], "CH3*": [{"step": "CH3* → CH2* + H*", "values": "as above"}, {"step": "CH3* → CH3(g)", "rev-vdW-DF2": [2.28, 2.28, -7.2, -3.2, -0.5], "r²SCAN+rVV10": [2.24, 2.24, -6.8, -2.9, -0.2], "optB88-vdW": [2.25, 2.25, -6.9, -3.0, -0.3], "RPBE": [1.75, 1.75, -1.6, 1.4, 3.5], "log10_prefactor": 16.8}], "cod*": [{"step": "cod* → cyclo[CH2CH2CHCHCH2CHCHCH]* + H*", "rev-vdW-DF2": [-0.33, 0.67, 7.5, 8.5, 9.3], "r²SCAN+rVV10": [-0.48, 0.72, 7.1, 8.1, 8.9], "optB88-vdW": [-0.2, 0.68, 7.5, 8.5, 9.2], "RPBE": [-0.11, 0.73, 6.9, 8.1, 8.8], "bonds_at_the_saddle": "C–H 1.53 Å", "log10_prefactor": 14.4}, {"step": "cod* → cod(g)", "rev-vdW-DF2": [2.21, 2.21, -3.9, 0.2, 3.0], "r²SCAN+rVV10": [2.73, 2.73, -9.4, -4.4, -0.9], "optB88-vdW": [2.14, 2.14, -3.2, 0.8, 3.5], "RPBE": [0.17, 0.17, 13.0, 13.1, 13.1], "log10_prefactor": 19.6}]}, "the_precursor_alone": {"about": "One dose and purge of the precursor on the clean face at 400 °C, in rev-vdW-DF2's simulation.", "gases_given_off_less_taken_up_per_nm2": {"H2(g)": 14, "Pt(CH3)2(cod)(g)": -2.4, "C2H2(g)": 0.18, "cod(g)": 0.14, "CH4(g)": 0.11}, "left_on_each_nm2": {"CCHCHCHCCHCHC*": 2.3, "CCHCHC*": 0.59, "CCHCHCHC*": 0.21, "CHCCHCHC*": 0.19}, "one_of_its_routes": "Pt(CH3)2(cod)(g) → Pt(s) + CCHCHCHCCHCHC* + 1/2 CCHCHC* + 6 H2(g)", "steps": [{"step": "Pt(CH3)2(cod)(g) → Pt(CH3)2(cod)*", "values": "as above"}, {"step": "Pt(CH3)2(cod)* → Pt(CH3)(cod)* + CH3*, with no saddle by assumption", "values": "as above"}, {"step": "Pt(CH3)(cod)* → Pt(cod)* + CH3*", "values": "as above"}, {"step": "Pt(cod)* → Pt(cyclo[CH2CH2CHCHCH2CHCHCH])* + H*", "values": "as above"}, {"step": "Pt(cyclo[CH2CH2CHCHCH2CHCHCH])* → Pt* + cyclo[CH2CH2CHCHCH2CHCHCH]*", "values": "as above"}, {"step": "cyclo[CH2CH2CHCHCH2CHCHCH]* → cyclo[CCHCH2CH2CHCHCH2CH]* + H*", "values": "as above"}, {"step": "cyclo[CCHCH2CH2CHCHCH2CH]* → cyclo[CCH2CH2CHCCHCH2CH]* + H*", "values": "as above"}, {"step": "cyclo[CCH2CH2CHCCHCH2CH]* → cyclo[CCHCH2CHCCHCH2CH]* + H*", "values": "as above"}, {"step": "cyclo[CCHCH2CHCCHCH2CH]* → cyclo[CCCH2CHCCHCH2CH]* + H*", "values": "as above"}, {"step": "cyclo[CCCH2CHCCHCH2CH]* → cyclo[CCCHCH2CHCCHCH]* + H*", "values": "as above"}, {"step": "cyclo[CCCHCH2CHCCHCH]* → CCHCH2CHCCHCHC*", "values": "as above"}, {"step": "CCHCH2CHCCHCHC* → CCHCHCHCCHCHC* + H*", "values": "as above"}, {"step": "CH3* → CH2* + H*", "times": "2", "values": "as above"}, {"step": "CH2* → CH* + H*", "times": "2", "values": "as above"}, {"step": "CH* → C* + H*", "values": "as above"}, {"step": "2 CH* → C2H2*", "times": "1/2", "note": "Its lowest proposed path had no saddle. Any further barrier is the height of a pose on that path over the lowest one.", "rev-vdW-DF2": [0.65, 1.58, -3.9, -0.9, 1.2], "r²SCAN+rVV10": [0.79, 1.68, -5.0, -1.8, 0.4], "optB88-vdW": [0.61, 1.58, -3.9, -0.9, 1.2], "RPBE": [0.66, 1.61, -4.2, -1.2, 0.9], "log10_prefactor": 13.0}, {"step": "C2H2* + C* → CHCHC*", "times": "1/2", "values": "as above"}, {"step": "CHCHC* + C* → CCHCHC*", "times": "1/2", "values": "as above"}, {"step": "2 H* → H2*, with no saddle by assumption", "times": "6", "values": "as above"}, {"step": "H2* → H2(g)", "times": "6", "values": "as above"}, {"step": "Pt* → Pt(s)", "values": "as above"}]}, "by_thermodynamics": {"about": "Each reactant's most favourable overall reaction by itself or with the film, whatever its rate, among the calculated solids and this network's gases, by rev-vdW-DF2's free energy at 300 °C.", "Pt(CH3)2(cod)": {"reaction": "Pt(CH3)2(cod)(g) → Pt(s) + 11/2 C(s) + 9/2 CH4(g)", "electronic energy, and free energy at 200, 300 and 400 °C with each gas at 1 bar, in eV": {"rev-vdW-DF2": [-4.5, -6.96, -7.41, -7.86], "r²SCAN+rVV10": [-4.66, -7.12, -7.57, -8.02], "optB88-vdW": [-4.57, -7.03, -7.49, -7.93], "RPBE": [-4.2, -6.66, -7.12, -7.56]}, "agreement": "The functionals agree on the sign at 300 °C, where they differ by up to 0.45 eV, or 6% of its mean size."}, "HCHO": {"reaction": "HCHO(g) → 1/2 CO2(g) + 1/2 CH4(g)", "electronic energy, and free energy at 200, 300 and 400 °C with each gas at 1 bar, in eV": {"rev-vdW-DF2": [-1.35, -1.21, -1.19, -1.17], "r²SCAN+rVV10": [-1.45, -1.31, -1.29, -1.28], "optB88-vdW": [-1.33, -1.19, -1.17, -1.15], "RPBE": [-1.36, -1.22, -1.21, -1.19]}, "agreement": "The functionals agree on the sign at 300 °C, where they differ by up to 0.12 eV, or 10% of its mean size."}}, "decomposition_in_the_gas": {"method": "Single points in Gaussian bases in our DFT code, on PBE0-D3(BJ) structures, for the single steps that a search with the learned potential OrbMol-v2 found likeliest. Saddles have transition-state theory's rates, and bonds that break without one a ceiling, from rejoining at every collision. The rates are for 10 Pa of the vapour in 100 Pa of N2, and are forward ones alone, so less is lost where the products rejoin. Surfaces, chains and routes of several steps aren't counted, and can be far faster. Against 5 measured rates of silanes' and aluminium alkyls' eliminations at high pressure, the rates were off by a mean factor of 18.1 in ωB97M-V, 19.8 in PBE0-D3(BJ) and 86.0 in r²SCAN-D4. As free-energy barriers, in ωB97M-V, 8 differences between them of over 0.2 eV (0.68 on average) were 29% off, and 100% had the right sign. So ωB97M-V missed our pass mark (tenfold, with differences under 50% off and 85% right in sign). No transition metal's rate was checked, nor the slowing at low pressure. These rates aren't in the simulation.", "Pt(CH3)2(cod)": {"fastest_at_400_°C": "Pt(CH3)2(cod) → Pt(CH3)2 + cod", "doubts": ["The total lacks Pt(CH3)2(cod) → Pt(cod) + C2H6, which has no rate but may be faster.", "A cyclic diene can pass its hydrogens to the metal and on to another ligand, or lose them as H2, in several steps, which the total lacks."], "log10 of a ceiling on the calculated channels' forward rate per second at 200, 300 and 400 °C": {"ωB97M-V": [-5.3, -0.9, 2.2], "PBE0-D3(BJ)": [-5.6, -1.1, 2.0], "r²SCAN-D4": [-6.0, -1.4, 1.7], "ωB97M(2)": [-8.2, -3.2, 0.2], "CCSD(T)": [-5.4, -0.9, 2.2]}}, "HCHO": {"fastest_at_400_°C": "HCHO → CO + H2", "log10 of the calculated channels' forward rate per second at 200, 300 and 400 °C": {"ωB97M-V": [-27.2, -20.6, -16.0], "PBE0-D3(BJ)": [-26.6, -20.1, -15.5], "r²SCAN-D4": [-25.1, -18.9, -14.5], "ωB97M(2)": [-28.1, -21.3, -16.5], "CCSD(T)": [-27.1, -20.5, -15.9]}}}}, "simulated_growth": {"about": "Simulated every 25 °C. Growth is the metal's atoms a nm² in the last cycle, and counts from 0.15. It's unlimited, as in chemical vapour deposition, if it's over 30 or if a dose of the precursor by itself still deposits over a quarter as much after 200 to 1,900 s of it, on the shared steps, which lack any traps or routes that this cycle's add. That deposit may then still be changing, by tenfold or more. What one reactant deposits otherwise is named at about that share, and etching is a net loss of the metal. Such rates assume an endless supply of gas. Self-limited growth needn't be saturated, since the cycle may clear the residues that stop a reactant by itself. A window is where growth is self-limited, the metal's share of the deposit is within 9 at.% of the film's, the precursor doesn't go on depositing with its residues, and no foreign solid is named. One is named only if it's favoured at the end of every dose (in unlimited growth, of the precursor's), among the elements and the incomplete set of compounds, nearly all binary, that were calculated. The face also has to hold over one atom a nm² of each of its foreign elements, even if only in whole ligands, so a solid may be favoured within a window too. Of several, the one that gains most for each of its atoms is named, though another may be more stable. All four functionals put every checked deposition from a halide, a carbonyl or RuO4 too far uphill, by about half of its enthalpy's mean size, so a lack of growth, or etching, may be false even where they agree.", "doubt": "As the precursor lands, a ligand already lets go of much of its hold on the metal, so its binding includes that, and its first barriers aren't those of the whole molecule. Whether a search finds such a form is partly chance, and can make similar precursors' binding differ by over 2 eV. The precursor's carbon has no sink in the model's main runs, so any that stays shuts the face, and limits the growth by assumption. A lack of deposition by the precursor alone, or a window's upper end, is therefore no sign that it's stable. In the other limit, if its carbon can also become graphite with no barrier, which may be too easy, the precursor alone first goes on depositing at 450 °C in rev-vdW-DF2. Only bare C atoms and chains become graphite, so any other fragments can jam the face, and delay that by over 100 K.", "rev-vdW-DF2": {"outcomes": {"50 to 550 °C": "no growth of Pt, with solid C favoured", "575 to 650 °C": "self-limited growth, with solid C favoured"}, "°C": [100, 150, 200, 250, 300, 350, 400], "Pt in a cycle": [0, 0.0098, 0, 0, 0, 0, 0], "Pt from the precursor alone, with no sink for its carbon": [0, 0.011, 0, 0, 0, 0, 0.013], "Pt from the precursor alone, if its residues can form solids, and its carbon graphite, with no barrier": [0, 0.011, 0.0078, 0, 0, 0, 0], "C left in broken ligands by its first dose": [9.6, 16, 18, 21, 23, 23, 23], "at_400_°C_where_the_cycles_give_no_growth": {"left_on_each_nm2": {"CCHCHCHC*": 4.2, "CCHCHC*": 0.29}, "most_limiting_step": "The face is still slowly filling with C, of which the doses remove less than they bring."}}, "r²SCAN+rVV10": {"outcomes": {"50 to 600 °C": "no growth of Pt, with solid C favoured", "625 to 650 °C": "self-limited growth, with solid C favoured"}, "°C": [100, 150, 200, 250, 300, 350, 400], "Pt in a cycle": [0, 0, 0, 0, 0, 0, 0], "Pt from the precursor alone, with no sink for its carbon": [0, 0.02, 0, 0, 0, 0, 0.0074], "Pt from the precursor alone, if its residues can form solids, and its carbon graphite, with no barrier": [0, 0.027, 0, 0, 0, 0, 0], "C left in broken ligands by its first dose": [12, 17, 18, 20, 22, 22, 22], "at_400_°C_where_the_cycles_give_no_growth": {"left_on_each_nm2": {"CCHCHCHC*": 3.8, "CCHCHC*": 0.71}, "most_limiting_step": "None was found within a few cycles, but making Pt(CH3)(cod)* → Pt(CH3)* + cod* ten times faster both ways helps later. Over the last 20 of 200 more cycles the mean growth is 5.3e-06 with that haste, and 2.9e-06 without. No other step was followed so long."}}, "optB88-vdW": {"outcomes": {"50 to 500 °C": "no growth of Pt, with solid C favoured", "525 to 650 °C": "self-limited growth, with solid C favoured"}, "°C": [100, 150, 200, 250, 300, 350, 400], "Pt in a cycle": [0, 0.008, 0, 0, 0, 0, 0], "Pt from the precursor alone, with no sink for its carbon": [0, 0.007, 0.013, 0, 0, 0, 0], "Pt from the precursor alone, if its residues can form solids, and its carbon graphite, with no barrier": [0, 0.007, 0.022, 0, 0, 0.021, 3.4], "C left in broken ligands by its first dose": [5.8, 14, 17, 21, 24, 24, 24], "at_400_°C_where_the_cycles_give_no_growth": {"left_on_each_nm2": {"CCHCHCHC*": 4.5}, "most_limiting_step": "The face is still slowly filling with C, of which the doses remove less than they bring."}}, "RPBE": {"outcomes": {"50 to 650 °C": "no growth of Pt"}, "°C": [100, 150, 200, 250, 300, 350, 400], "Pt in a cycle": [0, 0, 0, 0, 0, 0, 0], "Pt from the precursor alone, with no sink for its carbon": [0, 0, 0, 0, 0, 0, 0], "Pt from the precursor alone, if its residues can form solids, and its carbon graphite, with no barrier": [0, 0, 0, 0, 0, 0, 0], "C left in broken ligands by its first dose": [0, 0, 0, 0, 0, 0, 0], "at_400_°C_where_the_cycles_give_no_growth": {"left_on_each_nm2": {"C*": 0.11}, "most_limiting_step": "Pt(CH3)2(cod)(g) → Pt(CH3)2(cod)*, in the dose and purge of Pt(CH3)2(cod). Its barrier on the bare face is 0.37 eV. Made ten times faster both ways, it raises the growth a few cycles later from 0.00017 to 0.00043, the most of 35 tried that pile up no residue. Over the last 20 of 200 more cycles the mean growth is 0.00032 with that haste, and 0.00015 without."}}, "rev-vdW-DF2, if every adsorbate crowds every other": {"50 to 575 °C": "no growth of Pt, with solid C favoured", "600 to 650 °C": "self-limited growth, with solid C favoured"}}, "one_simulated_cycle": {"about": "Cycle 100 of rev-vdW-DF2's simulation at 575 °C, on each nm². Only the largest amounts are given.", "doses": [{"dose": "Pt(CH3)2(cod)", "gases_given_off_less_taken_up": {"H2(g)": 0.72, "Pt(CH3)2(cod)(g)": -0.18, "C2H2(g)": 0.074, "cod(g)": 0.046}, "left_after_its_purge": {"CCHCHCHC*": 3.5, "CCHCHC*": 0.98}}, {"dose": "HCHO", "gases_given_off_less_taken_up": {"HCHO(g)": -44000, "CO(g)": 44000, "H2(g)": 44000, "C2H2(g)": 0.66}, "left_after_its_purge": {"CCHCHCHC*": 2.7, "CCHCHC*": 1.5, "C*": 0.17}}]}, "simulated_window_up_to_400_°C": {"rev-vdW-DF2": "none", "r²SCAN+rVV10": "none", "optB88-vdW": "none", "RPBE": "none", "agreement": "No functional has one.", "rev-vdW-DF2, if every adsorbate crowds every other": "none", "rev-vdW-DF2, if the steps whose tops weren't found have no barrier": "none"}}